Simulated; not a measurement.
{"formula": "AgAs3O8", "space_group": "C2/m", "property": "surface energy and band edges", "of": {"face": "(0 0 1)", "termination": "half a plane of Ag, with O at 0.74 Å beneath it as cut"}, "method": {"name": "r²SCAN on a slab, with HSE06 for the band edges that are marked so", "program": "dft", "known_error": "In our tests on ten faces, ionisation energies were on average 0.4 eV off in HSE06 and 0.8 in r²SCAN, and up to 1.1 and 1.7 too low (MgO), and seven faces' affinities 0.3 and 0.4 eV off on average, and up to 0.9 and 1.2; the surface energy is untested."}, "notes": ["The cut leaves half of one plane on each side, and a face that ends in a whole plane can have very different values.", "The cut breaks 4.8 Ag–O (2.26 Å) bonds per nm², besides 9.6 Ag–O (2.78 Å) contacts, for the two new faces together.", "The slab is bare and stoichiometric. A learned potential (PET-OMat) chose its cut and starting positions, from which r²SCAN relaxed it, with its middle held. A reconstruction may have been missed.", "The remaining notes are on the crystal's structure and ground state.", "r²SCAN puts Cu's and Ag's filled d levels too high, so such a compound's gap is typically 0.8 to 1.5 eV too narrow, and can close."], "structure": {"cell": {"a": 7.931, "b": 5.252, "c": 7.601, "beta": 88.77}, "sites": [["Ag", "2a", 0, 0, 0], ["As", "2c", 0, 0, 0.5], ["As", "4i", 0.3499, 0, 0.7033], ["O", "4i", 0.2261, 0, 0.5208], ["O", "4i", 0.2708, 0, 0.9022], ["O", "8j", 0.0173, 0.2414, 0.3249]], "relaxed_in": "r²SCAN", "starting_structure": "a calculated one from the Open Quantum Materials Database", "slab": {"atoms": 72, "thickness_A": 22.8, "surface_cell": {"a": 4.76, "b": 8.82, "gamma": 83.2}}}, "values": {"surface_energy_J_per_m2": 0.34, "ionisation_energy_eV": 6.0, "electron_affinity_eV": 4.92, "ionisation_energy_hse06_eV": 6.85, "electron_affinity_hse06_eV": 4.54, "gap_at_face_eV": 1.08, "tensile_surface_stress_averaged_over_directions_N_per_m": 0.2, "outer_atoms_move_out_from_slab_middle_A": {"Ag": -0.28}}, "ground_state": {"method": "r²SCAN", "program": "dft", "energy_above_hull_meV_per_atom": 39, "magnetic_order": "none"}, "run_times": {"this_property": ["The learned potential PET-OMat, first guess at the structure, which DFT may not use (12 atoms): 8 s on 4 vCPUs (AMD EPYC).", "The learned potential PET-OMat, screening and relaxations of candidate slabs, 3 runs (at most 128 atoms): from 3.7 min (1 face) to 13 min (12 faces) on 16 vCPUs, summing to 20 min.", "r²SCAN relaxation in a fixed cell, 7 runs (cell with vacuum): from 15 s (48 atoms, 8 k-points, 7 steps) to 7.8 min (120 atoms, 9 k-points, 10 steps) on 16 vCPUs, summing to 22 min.", "r²SCAN single point, 11 runs: from 6 s (48 atoms, 6 k-points, cell with vacuum) to 2.8 min (72 atoms, 48 k-points, cell with vacuum) on 16 vCPUs, summing to 13 min.", "r²SCAN single point with band energies, 3 runs (cell with vacuum): from 80 s (120 atoms, 12 k-points, bands at 17 k-points) to 9.9 min (120 atoms, 48 k-points, bands at 17 k-points) on 16 vCPUs, summing to 13 min.", "r²SCAN single point with band energies, 2 runs (12 atoms, bands at 1 k-point): 7 s (48 k-points) and 10 s (108 k-points) on 4 vCPUs (Intel Xeon).", "HSE06 single point with band energies (12 atoms, 108 k-points, bands at 1 k-point): 24 s on 16 vCPUs (Intel Xeon).", "HSE06 single point, 2 runs (cell with vacuum): 42 s (48 atoms, 6 k-points) and 12 min (72 atoms, 9 k-points) on 16 vCPUs.", "Together these used 21 vCPU-hours.", "These runs were for 3 cuts of its faces together."]}}